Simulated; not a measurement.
{"fragment": "Cu(CH3N(CH2)CH2CH(CH3)O)", "formula": "CuC5H11NO", "face": "θ-CuAl₂(101)", "about": "Part of a network of reactions for the thermal atomic layer deposition of CuAl2 on itself. The slab was cut from the crystal at rev-vdW-DF2's lattice (a = 6.044, c = 4.870 Å), and is 6.3 Å thick, with its lowest 42% of atoms held and Al and Cu outermost. In rev-vdW-DF2 its surface energy is 20% above that of the lowest face that was tried, (001), at chemical potentials midway between those of the film's equilibria with its two neighbouring solids. In rev-vdW-DF2's tests of this slab with Cl, CO and an adatom, a finer k-mesh than the energies' moved an energy of adsorption by up to 0.03 eV (2.5%), a wider cell (where the site was the same) by 0.01 eV (1.1%), and more held layers by 0.11 eV (10.4%), where the percentages are of those energies' mean size. By rev-vdW-DF2's static energies this ending would take up more Al even at the film's Al-poor limit, so a lone fragment here binds to a face that would probably be partly covered. The film is taken to be this form of the crystal, though it may grow in another, or be amorphous.", "method": "Plane-wave PAW DFT. rev-vdW-DF2 made the structures and vibrations, from starts that learned potentials proposed, and r²SCAN+rVV10, optB88-vdW and RPBE are single points on those structures. optB88-vdW is close kin to rev-vdW-DF2, so their agreement shows little, and RPBE has no dispersion, so it binds large fragments too weakly. A star marks what is adsorbed. Each fragment is alone in its cell on a clean face, where a film that grows is crowded and rough. Energies are electronic, with no zero-point energy unless they say so. The slab is Al48Cu24, with its lowest 30 atoms held, in a cell of 1.41 nm² by 25 Å, with a dipole correction. Its k-mesh is 2×2 shifted for structures and 3×3 shifted for energies, which are extrapolated from a Gaussian smearing of 0.2 eV. Each energy had a search for lower electronic states. rev-vdW-DF2's also tested for a magnet, and the other methods have spin only where it found one. Free molecules and solids were relaxed in rev-vdW-DF2 too, in cells and meshes of their own, and each method has one cutoff for them and the slab. Atoms count as bonded within 1.22 times the sum of their covalent radii plus 0.1 Å, and hollows of different stacking aren't told apart. Wavenumbers are with the slab held still, so by the reduced mass the stretch of a bond to one of its atoms is too low, by up to about half where that atom is much the lighter.", "search": "The learned potential PET-MAD relaxed 112 starts, which were made by docking it at random sites. It then tried 96 changes to the lowest. Another learned potential relaxed 144 more starts. DFT relaxed 5 of the proposed structures.", "known_errors": ["Against 9 binding energies of H, O and small molecules on Ru, Rh and Ir, derived from measurements, the mean absolute error was 0.33 eV (29% of the mean size) in rev-vdW-DF2, 0.49 (43%) in r²SCAN+rVV10, 0.33 (29%) in optB88-vdW and 0.29 (25%) in RPBE. In rev-vdW-DF2, all of them were too strong. RPBE's error is mostly that of NH₃ and two alkanes, which it binds too weakly or not at all. In rev-vdW-DF2, 7 differences between them of over 0.2 eV (0.61 on average) were 25% off, and 100% had the right sign. So rev-vdW-DF2 missed our pass mark (0.2 eV and 25%, with differences under 50% off and 85% right in sign). Trends between faces are barely tested. No measured case had a halogen, a precursor or a large ligand, or was on Mo or a compound.", "In all 26 whole reactions that were checked against tabulated enthalpies (of metal halides, carbonyls and RuO₄), all four methods put the way from the gaseous precursor to the film too far uphill, by a mean 1.6 to 1.9 eV a molecule (47% to 57% of the mean size). Their spread doesn't show this error, and how it's shared among the steps is unknown.", "A random 75 early fragments were searched again, about three times as hard and from another seed. In rev-vdW-DF2 that found a state over 0.1 eV lower (3% of a mean formation energy) in 6 of them, by at most 0.8 eV. The larger ones among them had had about 50 to 65 starts on PET-MAD, where later ones have 112."], "first_starts_that_became_something_else_on_PET-MAD": {"Cu* + CH3N(CH2)CH2CH(CH3)O*": 1}, "formation_energy_eV": {"reaction": "Cu(solid) + 5 CH4(g) + NH3(g) + H2O(g) → Cu(CH3N(CH2)CH2CH(CH3)O)* + 7 H2(g)", "rev-vdW-DF2": 3.08, "r²SCAN+rVV10": 3.49, "optB88-vdW": 2.87, "RPBE": 5.34, "range": "2.47 eV, 67% of their mean size (0.62 eV without RPBE)", "signs": "agree"}, "in_rev-vdW-DF2": {"bonded": "Cu to 5 Al and 1 Cu; C to 1 Al; N to 1 Al; O to 1 Al and 1 Cu", "bonds_to_the_slab_Å": {"Cu1–Al(s)": [2.42, 2.46, 2.57, 2.6, 2.71], "Cu1–Cu(s)": [2.54], "C2–Al(s)": [2.43], "N5–Al(s)": [1.99], "O19–Al(s)": [1.82], "O19–Cu(s)": [2.07]}, "own_bonds_Å": {"Cu1–C2": 2.03, "C2–N5": 1.51, "N5–C6": 1.47, "N5–C10": 1.48, "C10–C13": 1.54, "C13–C15": 1.52, "C13–O19": 1.44}, "bader_charge_e": -2.14, "bader_charges_e": {"Cu1": -0.88, "C2": -0.06, "N5": -1.15, "C6": 0.32, "C10": 0.3, "C13": 0.49, "C15": 0.02, "O19": -1.3}, "work_function_eV": {"clean": 4.6, "with_it": 3.63}, "d_band_centre_of_the_bonded_atoms_when_clean_eV": -3.3, "largest_move_of_a_slab_atom_Å": 0.86, "poses_and_their_eV_above_it_on_the_structures_mesh": [["Cu to 5 Al and 1 Cu; C to 1 Al; N to 1 Al; O to 1 Al and 1 Cu", 0.0], ["Cu to 4 Al and 1 Cu; C to 1 Al; N to 1 Al; O to 1 Al", 0.12], ["Cu to 5 Al and 1 Cu; C to 1 Al; N to 1 Al; O to 1 Al", 0.3], ["Cu to 5 Al and 1 Cu; C to 1 Al; N to 1 Cu; O to 1 Al", 0.38], ["Cu to 5 Al and 1 Cu; C to 1 Al; O to 1 Al and 1 Cu", 0.44]], "structure_Å": "Cu1 0.00 0.00 0.38; C2 -0.44 -0.42 2.32; H3 0.22 -1.22 2.68; H4 -0.16 0.51 2.83; N5 -1.88 -0.76 2.68; C6 -2.57 0.38 3.31; H7 -2.47 1.26 2.66; H8 -2.13 0.60 4.29; H9 -3.64 0.14 3.41; C10 -2.04 -2.01 3.43; H11 -3.12 -2.15 3.61; H12 -1.52 -1.96 4.41; C13 -1.50 -3.18 2.59; H14 -0.41 -3.25 2.71; C15 -2.13 -4.50 3.00; H16 -1.94 -4.71 4.06; H17 -1.71 -5.33 2.41; H18 -3.22 -4.48 2.83; O19 -1.78 -2.89 1.21; Al(s) 0.36 0.32 -1.99; Al(s) -1.68 1.72 -0.62; Al(s) 1.37 -2.08 -0.67; Cu(s) 2.44 0.22 -0.28; Al(s) 1.05 2.31 -0.03; Al(s) -2.13 -1.17 0.74; Cu(s) -0.64 -3.76 -0.29"}, "notes_on_the_results": {"doubts": ["It moves an atom of the slab by 0.86 Å, so it doesn't simply lie on the face as that was cut."]}, "run_times": ["a search for a fragment's poses with the learned potential PET-MAD (91 atoms): 769 s on 16 vCPUs (Intel Xeon).", "relaxations with a learned potential, and not DFT (91 atoms): 25 s on one shared H100.", "rev-vdW-DF2 relaxation of a slab, 6 runs (72 to 91 atoms): 53 to 376 s each on 16 vCPUs (AMD EPYC, Intel Xeon).", "rev-vdW-DF2 single point on a slab, with a search for lower electronic states, 3 runs (72 to 91 atoms): 18 to 628 s each on 16 vCPUs (AMD EPYC, Intel Xeon).", "r²SCAN+rVV10 single point on a slab, with a search for lower electronic states, 2 runs (72 to 91 atoms): 312 to 322 s each on 16 vCPUs (Intel Xeon).", "optB88-vdW single point on a slab, with a search for lower electronic states, 2 runs (72 to 91 atoms): 32 to 120 s each on 16 vCPUs (Intel Xeon).", "RPBE single point on a slab, with a search for lower electronic states, 2 runs (72 to 91 atoms): 27 to 72 s each on 16 vCPUs (AMD EPYC, Intel Xeon).", "rev-vdW-DF2 force constants of an adsorbate by finite differences in the DFT code, 4 runs (91 atoms): 351 to 1,235 s each on 16 vCPUs (AMD EPYC, Intel Xeon)."]}